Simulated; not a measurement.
{"formula": "Sc2(CN2)3", "space_group": "R-3c", "property": "point defect", "of": {"defect": "interstitial N"}, "method": {"name": "HSE06 supercell at one k-point, with the atoms held where r²SCAN left them after a search in PBEsol, and corrected for its size", "program": "VASP 6.6.1, with our DFT code for the band gap and the permittivities, and pydefect 0.10.1 for the correction"}, "notes": ["Charges from +1 to −3 were calculated, in a supercell of 66 atoms whose images lie 10.2 Å apart. There, at one mean-value k-point, away from Γ, VASP relaxed 16 defect structures with PBEsol, and then, with r²SCAN, the best at each charge that the defect held. A relaxation stops, often at its first step in the second functional, once it is predicted to gain under 4 meV more in the first or 8 meV in the second, and that gain is counted. One that runs out of steps may have up to 50 meV left. The size correction (after Kumagai and Oba) uses a static permittivity of 7.6 to 18.4 by axis.", "Only its likeliest places were calculated, so a lower one may have been missed. Only the nearest neighbours are listed, so longer bonds may be left out.", "The remaining notes are on the crystal's structure and ground state.", "The gap in r²SCAN is typically 20 to 30% too narrow, by our tests."], "caution": "Some of these results are doubtful; see the notes after them.", "values": {"host_band_gap_eV": 4.67, "stable_charges": [1, -1, -3], "transition_levels": [{"charges": "+1/-1", "above_valence_band_eV": 2.59, "below_conduction_band_eV": 2.08}, {"charges": "-1/-3", "above_valence_band_eV": 3.2, "below_conduction_band_eV": 1.47}]}, "structure": {"cell": {"a": 5.958, "c": 28.96}, "sites": [["Sc", "12c", 0, 0, 0.1649], ["C", "18e", 0.3026, 0, 0.25], ["N", "36f", 0.0011, 0.4021, 0.957]], "relaxed_in": "r²SCAN", "starting_structure": "a calculated one from the Materials Project"}, "ground_state": {"method": "r²SCAN", "program": "our DFT code", "energy_above_hull_meV_per_atom": 0, "magnetic_order": "none"}, "notes_on_the_results": {"notes": ["VASP then ran HSE06 on five of the defect's structures and on the perfect cell, with the atoms held. Those are the states that were stable in r²SCAN or might become so, and the hybrid hasn't tested any other charge. The valence-band top is the perfect cell's highest level, moved by r²SCAN's step from its k-point to the true top, and the gap of 4.7 eV is HSE06's by our DFT code.", "As the Fermi level rises through the gap, the defect's charge goes from +1 to −1, then −3. (+1/−1) lies 2.59 eV above the valence-band top and 2.08 eV below the conduction-band bottom. It takes more than one electron at once (negative U), and there the charge 0 lies 0.55 eV higher. (−1/−3) lies 3.20 eV above the valence-band top and 1.47 eV below the conduction-band bottom. It takes more than one electron at once (negative U), and there the charge −2 lies 0.52 eV higher.", "Counting from the valence-band top, the study from r²SCAN's energies, in the same gap, has (+1/−1) at 2.50 eV; (−1/−3) at 3.09 eV.", "At a charge of −3, it has 2 C at 1.38 Å, and one C atom has moved 0.8 Å towards it. At a charge of −1, it has 1 C at 1.37 Å and 1 N at 1.65 Å, and one N atom has moved 0.8 Å away from it. At a charge of +1, it has 1 N at 1.11 Å, and one N atom has moved 1.7 Å towards it.", "At a charge of +1, HSE06 leaves a force of 1.4 eV/Å, net of any in the perfect cell, on an atom, so that state might gain up to some tenths of an eV by relaxing.", "HSE06 often makes so wide a gap too narrow, by a few tenths of an eV or, in the widest, by over 2 eV, so levels may lie further from one edge or both than is given, and one just inside the true gap may be missed."], "on_the_method": {"known_error": "This sort of defect wasn't checked systematically, but donors' levels deeper than 0.1 eV were 0.3 eV from measured ones on average, and anion vacancies' 0.5 eV."}}, "run_times": {"this_property": ["Our DFT code, r²SCAN single point (22 atoms, 32 k-points): 6 s on 4 vCPUs (AMD EPYC 9R45).", "Our DFT code, HSE06 single point with band energies (22 atoms, 25 k-points, bands at 6 k-points): 93 s on 16 vCPUs (AMD EPYC).", "Our DFT code, r²SCAN single point with band energies (22 atoms, 64 k-points, bands at 4 k-points): 9 s on 4 vCPUs (AMD EPYC).", "Our DFT code, r²SCAN DFPT Γ-point phonons, permittivity and Born charges with their ground state (22 atoms, 32 k-points, further k-points of its own for the field's response): 82 s on 4 vCPUs (Intel Xeon 6975P-C).", "pydefect, finite-size charge corrections, 23 runs: 2 to 4 s each on 4 vCPUs (AMD EPYC), summing to 62 s.", "Its runs, timed or not, include those on the perfect crystal, and the semilocal search for the defect's structures."]}}